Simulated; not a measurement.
{"formula": "BiIn2MoO8", "space_group": "Cmmm", "property": "Bader charges", "method": {"name": "r²SCAN, with Bader's analysis of the density", "program": "our DFT code", "known_error": "In our tests on over 100 crystals, our DFT code's and VASP's mean charges of an element differed by 0.01 e in the median, and by about 0.3 e at most, in perchlorates, where our DFT code's match a calculation with all the electrons."}, "notes": ["A Bader charge is not an oxidation state: in a salt it's usually smaller, and in an alloy it also counts how the atoms share the space.", "Our own script averages the atoms' charges, and gives any maximum of the density on a bond between two like atoms of a non-metal or metalloid to those atoms.", "Electrons between the atoms, as in an electride, count as an atom's unless the density has a maximum there.", "The values leave out spin–orbit coupling."], "structure": {"cell": {"a": 6.781, "b": 6.953, "c": 6.581}, "sites": [["Bi", "2a", 0, 0, 0], ["In", "4l", 0, 0.5, 0.2589], ["Mo", "2d", 0, 0, 0.5], ["O", "4g", 0.312, 0, 0], ["O", "4h", 0.2844, 0, 0.5], ["O", "8n", 0, 0.1862, 0.2826]], "relaxed_in": "r²SCAN", "starting_structure": "a calculated one from the Alexandria database"}, "values": {"mean_charges_e": {"Bi": 2.32, "In": 2.03, "Mo": 2.86, "O": -1.16}, "mean_basin_volumes_Å3": {"Bi": 15.2, "In": 11.6, "Mo": 8.7, "O": 13.5}}, "ground_state": {"method": "r²SCAN", "program": "our DFT code", "energy_above_hull_meV_per_atom": 104, "magnetic_order": "none"}, "run_times": {"this_property": ["Our DFT code, r²SCAN single point with Bader charges (12 atoms, 576 k-points): 41 s on 4 vCPUs (AMD EPYC)."]}}